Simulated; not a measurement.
{"formula": "Na2WO4", "space_group": "Fd-3m", "property": "the electronic and static permittivities, Born charges and optical vibrations at Γ", "method": {"name": "the dielectric response, starting from the crystal as relaxed in HSE06+D3", "program": "our DFT code", "run_in": "HSE06+D3", "as_run": ["Our DFT code calculated the response to a field and the vibrations at Γ by perturbation theory in HSE06+D3, for the relaxed crystal. The force constants come from a coarser k-mesh than usual, and are corrected by the change that r²SCAN shows between the two."], "by_quantity": ["birefringence: HSE06+D3, of the electrons alone, at long wavelengths; in size", "refractive index: HSE06+D3, of the electrons alone, at long wavelengths"], "in_general": "Perturbation theory gives the electronic permittivity and, except in most magnets, the Born charges. Where it can't take the ground state's functional, another stands in. Harmonic vibrations give the ions' part. Against measurements, r²SCAN's electronic permittivity was typically 5% off (HSE06's 2%), at worst 31% high or 66% low, and the top frequency 3%. Across 120 crystals, r²SCAN's static permittivity was typically 4% off below 20, and 21% above. Our DFT code gives the electrons' response and force constants. A repeat uses VASP. Our own scripts take slopes where runs give only forces or Berry phases, impose symmetry and sum rules, find the modes, and apply Gonze and Lee's formulas."}, "notes": ["Our DFT code calculated the response to a field and the vibrations at Γ by perturbation theory in HSE06+D3, for the relaxed crystal. The force constants come from a coarser k-mesh than usual, and are corrected by the change that r²SCAN shows between the two."], "values": {"electronic_permittivity": 2.69, "static_permittivity": 5.5, "refractive_index": 1.639, "birefringence": 0, "lowest_optical_vibration_at_Γ_in_cm⁻¹": 99, "highest_vibration_at_Γ_without_the_longitudinal_shift_in_cm⁻¹": 976, "highest_vibration_at_Γ_with_the_longitudinal_shift_in_cm⁻¹": 976}, "structure": {"origin_choice": 2, "cell": {"a": 9.008}, "sites": [["Na", "16c", 0, 0, 0], ["W", "8b", 0.375, 0.375, 0.375], ["O", "32e", 0.2614, 0.2614, 0.2614]], "relaxed_in": "HSE06+D3", "starting_structure": "a measured one from the Crystallography Open Database"}, "notes_on_the_results": {"notes": ["Electronic permittivity ε∞, with the ions held: 2.69. Well below the gap and above the vibrations, the mean gives a refractive index of 1.639.", "Born charges in e, as means over directions: Na +1.23 (principal values +0.79, +1.45 and +1.45), W +3.51, O −1.49 (principal values −2.62, −0.93 and −0.93).", "Static permittivity, with the ions free and the cell held: 5.52. Of the 2.83 that the ions add to the mean, 1.09 comes from the vibration at 238 cm⁻¹ (kinetic energy 95% Na), 0.74 from that at 306 cm⁻¹ (83% O) and 0.53 from that at 173 cm⁻¹ (80% Na and 15% W). The polar vibrations' mean frequency, weighted by what each adds and taken over inverse squares, is 250 cm⁻¹.", "Optical vibrations at Γ, without the longitudinal shift, in cm⁻¹: 99 (×3), 134 (×3), 173* (×3), 179 (×3), 214 (×2), 238* (×3), 255 (×3), 291, 306* (×3), 322 (×2), 394 (×3), 400 (×2), 840 (×3), 856* (×3), 971, 976. Those marked * are infrared-active. The lowest one's kinetic energy is 82% W and 18% O, and the highest one's 100% O. With the field that a long polar wave brings, the polar vibrations reach 934 cm⁻¹ at most, so the highest frequency is still the 976 of one that isn't polar."]}, "run_times": {"this_calculation": ["Our DFT code, HSE06+D3 DFPT Γ-point phonons with their ground state (14 atoms, 3×3×3 k-mesh): 2.0 min on 16 vCPUs (AMD EPYC).", "Our DFT code, r²SCAN DFPT Γ-point phonons with their ground state (14 atoms, 3×3×3 k-mesh): 55 s on 4 vCPUs (AMD EPYC).", "Our DFT code, r²SCAN DFPT Γ-point phonons with their ground state (14 atoms, 4×4×4 k-mesh): 24 s on 16 vCPUs (AMD EPYC).", "Our DFT code, HSE06 single point (14 atoms, 16 k-points): 12 s on 16 vCPUs (Intel Xeon).", "Our DFT code, HSE06 DFPT permittivity and Born charges with their ground state (14 atoms, 16 k-points): 43 s on 16 vCPUs (AMD EPYC).", "Together these used 57 vCPU-minutes."]}}